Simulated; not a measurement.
{"formula": "CsMnAs", "space_group": "P4/nmm", "property": "electric field gradients and quadrupole couplings", "method": {"name": "r²SCAN+rVV10", "program": "dft", "known_error": "In our tests on 74 crystals, none a known magnet or with a U, 83 quadrupole couplings lay typically 10% from the measured ones, but small ones can be far off, and in four salts with nearly degenerate d orbitals Fe's Mössbauer splittings were mostly 1.6 to 3 times too large."}, "notes": ["The gradients are for atoms at rest. Vzz is the tensor's principal value of largest size. A coupling is the size of eQVzz/h, for the isotope's tabulated quadrupole moment Q (Stone, IAEA, INDC(NDS)-0833, 2021).", "The gradients are those of the magnetic state, whose order, uneven filling of the orbitals or slight distortion can give a site a gradient or an asymmetry that the structure's symmetry forbids. Where it makes a site's atoms differ, the largest is given. An NQR line leaves out the hyperfine field of that order, which would split it.", "The remaining notes are on the crystal's structure and ground state.", "Without a U, the gap in r²SCAN+rVV10 of a compound with moments on an open d shell can be several times too narrow.", "r²SCAN+rVV10 can choose the wrong magnetic order, or give one to a crystal that really has none."], "values": {"sites": {"Cs": {"Vzz_1e21_V_per_m2": 0.135, "asymmetry": 0.0, "isotope": "133Cs", "quadrupole_coupling_size_MHz": 0.011, "highest_NQR_line_MHz": 0.002}, "Mn": {"Vzz_1e21_V_per_m2": 2.53, "asymmetry": 0.0, "isotope": "55Mn", "quadrupole_coupling_size_MHz": 20.2, "highest_NQR_line_MHz": 6.06}, "As": {"Vzz_1e21_V_per_m2": -0.2, "asymmetry": 0.0, "Vzz_axis": "along c", "isotope": "75As", "quadrupole_coupling_size_MHz": 1.53, "highest_NQR_line_MHz": 0.763}}}, "structure": {"origin_choice": 2, "cell": {"a": 4.388, "c": 8.78}, "sites": [["Cs", "2c", 0.25, 0.25, 0.3536], ["Mn", "2a", 0.75, 0.25, 0], ["As", "2c", 0.25, 0.25, 0.8412]], "relaxed_in": "r²SCAN+rVV10", "starting_structure": "a calculated one from the Materials Project"}, "ground_state": {"method": "r²SCAN+rVV10", "program": "dft", "energy_above_hull_meV_per_atom": 0, "magnetic_order": "antiferromagnetic"}, "notes_on_the_results": {"notes": ["By Löwdin's projections, As's p orbital along the axis of Vzz holds 1.43 electrons, and the two across it 1.40 each on average. These counts move charge from anions to cations, so they compare only between sites with like neighbours, and to about 0.03 electron. In our tests an imbalance of under 0.2 electron followed the gradient poorly."]}, "run_times": {"this_property": ["r²SCAN+rVV10 single point with electric field gradients (12 atoms, 144 k-points, spin-polarised): 14 s on 16 vCPUs (AMD EPYC).", "r²SCAN+rVV10 single point (12 atoms, 144 k-points, spin-polarised): 21 s on 16 vCPUs (AMD EPYC).", "Together these used 9.3 vCPU-minutes."]}}